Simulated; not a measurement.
{"material": "amorphous Al₆₅Na₃₅ oxide", "family": "silicate glasses and oxynitrides", "design": {"base": "Al", "second": "Na", "second_percent": 35, "third": null, "third_percent": 0, "fourth": null, "fourth_percent": 0, "nitrogen": 0}, "nominal_atomic_percent": {"Al": 30.23, "Na": 16.28, "O": 53.49}, "method": "One cell of this glass, which learned potentials quenched from the melt and DFT then relaxed. One cell's values scatter about the glass's. Springs kept the hot anions from pairing. So fast a quench leaves more disorder than a real glass has, and the composition may really crystallise or unmix. VASP then calculated the cells in r²SCAN+rVV10 at one k-point, without spin. A cell counts as relaxed if no force is over 0.15 eV/Å. A learned potential proposes how the ions follow a strain or a field, and directions in which it slides are pinned. That can leave one cell's modulus a fifth too high. The moduli are Voigt's averages, an upper bound. Neighbours are counted within 1.32 times the cation's usual distance to its three nearest anions, and their means are over the cations. The mean bond length averages each kind of bond's median. The formation energy is from the elements' crystals and molecules, whose runs had their own cutoff and k-meshes, with no correction. The electrons' responses are plain r²SCAN's. The spectrum is of independent electrons on a finer mesh, with the empty bands raised by HSE06's shift. Tauc's line is fitted where α is 30,000 to 200,000 per cm, and no gap is given where it ends well below the cells' lowest transitions. The index is at 633 nm, from ε∞ in a finite field, with that spectrum's dispersion.", "check_against_measurements": {"summary": "Against measurements on dense films and bulk glasses of oxides and oxynitrides, this method's mean error, and its root-mean-square error in a change, were: density 1% low and 5% (45 cases); Young's modulus 18% low and 21% (29 cases); index 1% high and 3% (34 cases); dielectric constant κ 3% low and 37% (76 cases); Tauc gap 13% low and 23% (31 cases, and 1 with no value). Over amorphous materials of all sorts, they were 1% high and 2% for 50 bond lengths, and 1% high and 13% for 53 coordination numbers. No formation energy or thermal conductivity was compared.", "properties": {"density": {"bar": "met", "least_change_taken_as_resolved": "12%"}, "Young's modulus": {"bar": "missed, with an error in a change of 21% (23% among films), against a bar of 11% and 64% for predicting no change", "least_change_taken_as_resolved": "26%"}, "refractive index": {"bar": "missed, with an error in a change of 4.1% among films, against a bar of 3.5% and 19% for predicting no change", "least_change_taken_as_resolved": "7%"}, "dielectric constant κ": {"bar": "missed, with an error in a change of 37% (45% among films), against a bar of 15% and 90% for predicting no change", "least_change_taken_as_resolved": "57%"}, "Tauc gap": {"bar": "missed, with an error in a change of 23%, against a bar of 9% and 39% for predicting no change", "least_change_taken_as_resolved": "26%"}, "mean bond length": {"bar": "missed, with an error in a change of 2.7% among films, against a bar of 2% and 22% for predicting no change", "least_change_taken_as_resolved": "4%"}, "mean coordination number": {"bar": "missed, with an error in a change of 13% (15% among films), against a bar of 10% and 69% for predicting no change", "least_change_taken_as_resolved": "17%"}}}, "atoms_in_the_cell": {"Al": 30, "Na": 16, "O": 53}, "density_g_per_cm3": 2.667, "youngs_modulus_gpa": 90.245, "mean_coordination": 4.543, "mean_bond_length_angstrom": 2.04, "formation_energy_ev_per_atom": -2.92, "static_dielectric_constant": 7.07, "refractive_index": 1.576, "tauc_gap_ev": 5.088, "bulk_modulus_gpa": 67.841, "shear_modulus_gpa": 35.299, "electronic_dielectric_constant": 2.445, "hse06_gap_between_levels_at_gamma_ev": 5.025, "failures": [], "structure_from_the_learned_potential": {"cubic_cell_side_angstrom": 10.813, "positions_angstrom": {"Al": [[6.269, 6.444, 6.307], [2.334, 6.047, 10.491], [3.056, 3.312, 9.337], [8.621, 5.221, 2.035], [6.608, 2.954, 5.847], [1.196, 2.625, 6.922], [6.171, 4.898, 3.84], [1.269, 5.725, 6.156], [4.907, 2.233, 0.088], [9.496, 1.512, 5.956], [0.975, 1.861, 3.807], [5.194, 0.079, 5.204], [1.285, 8.651, 7.541], [3.705, 6.404, 4.436], [8.564, 2.546, 3.659], [6.525, 3.269, 8.958], [1.799, 3.575, 1.114], [7.174, 10.312, 2.478], [7.183, 0.459, 7.475], [2.017, 10.748, 5.08], [5.508, 7.145, 9.473], [10.578, 7.983, 10.011], [5.139, 10.093, 10.671], [6.014, 1.748, 3.174], [9.536, 3.071, 0.775], [7.645, 0.841, 10.595], [3.155, 8.541, 9.951], [0.969, 8.066, 4.514], [9.602, 8.213, 2.093], [8.118, 5.644, 9.911]], "Na": [[1.966, 8.565, 1.882], [3.091, 0.662, 1.682], [3.421, 3.401, 4.301], [10.192, 0.332, 9.042], [4.415, 8.648, 6.974], [8.998, 4.971, 6.74], [0.89, 5.525, 2.997], [7.755, 9.191, 5.288], [0.015, 4.59, 9.052], [3.728, 0.449, 7.964], [6.02, 7.726, 3.027], [3.545, 5.624, 7.648], [8.531, 8.326, 8.017], [8.975, 6.817, 4.383], [4.832, 5.306, 1.019], [10.352, 0.011, 2.049]], "O": [[4.957, 2.003, 1.852], [8.466, 0.201, 6.307], [9.168, 1.391, 0.46], [4.688, 0.779, 9.972], [6.218, 4.689, 5.659], [3.885, 6.839, 10.167], [7.704, 4.503, 8.628], [8.35, 2.851, 5.472], [6.738, 2.355, 10.474], [1.507, 7.618, 10.433], [1.665, 6.973, 7.302], [7.865, 7.068, 6.226], [0.315, 3.376, 0.226], [10.09, 1.638, 4.222], [2.827, 5.269, 5.453], [1.136, 9.357, 5.817], [7.737, 1.111, 2.931], [4.835, 3.599, 9.492], [1.609, 3.078, 2.79], [5.979, 10.323, 6.644], [7.34, 5.861, 3.025], [2.536, 2.388, 7.994], [8.083, 8.891, 2.817], [3.031, 2.669, 0.195], [9.991, 8.931, 0.556], [9.767, 6.485, 2.115], [1.613, 0.268, 3.374], [5.463, 1.856, 4.947], [7.814, 0.101, 9.039], [8.514, 4.517, 0.414], [0.539, 4.253, 6.748], [10.812, 8.746, 3.243], [3.621, 9.472, 0.594], [6.563, 2.22, 7.483], [2.296, 5.26, 1.209], [5.225, 8.867, 9.444], [9.548, 6.601, 9.554], [6.835, 3.319, 3.46], [1.735, 1.766, 5.418], [0.228, 6.544, 5.012], [4.579, 5.312, 3.294], [5.759, 10.5, 3.551], [2.671, 9.277, 8.436], [5.142, 7.185, 5.146], [10.676, 8.943, 8.526], [6.67, 10.455, 0.783], [6.716, 6.494, 10.504], [10.562, 1.727, 7.281], [9.363, 3.626, 2.528], [3.602, 10.473, 5.588], [2.539, 7.576, 3.842], [5.49, 6.609, 7.837], [2.214, 4.822, 9.289]]}}, "structure_relaxed_by_dft": {"cubic_cell_side_angstrom": 10.804, "positions_angstrom": {"Al": [[6.263, 6.436, 6.306], [2.322, 6.051, 10.48], [3.056, 3.315, 9.327], [8.616, 5.22, 2.024], [6.604, 2.948, 5.844], [1.199, 2.617, 6.921], [6.169, 4.894, 3.835], [1.267, 5.716, 6.153], [4.907, 2.236, 0.093], [9.494, 1.498, 5.952], [0.98, 1.861, 3.801], [5.187, 0.067, 5.205], [1.287, 8.649, 7.53], [3.701, 6.4, 4.431], [8.558, 2.542, 3.659], [6.524, 3.267, 8.946], [1.802, 3.583, 1.117], [7.17, 10.299, 2.48], [7.179, 0.449, 7.473], [2.012, 10.737, 5.072], [5.5, 7.136, 9.467], [10.568, 7.986, 9.997], [5.133, 10.084, 10.67], [6.011, 1.743, 3.179], [9.534, 3.065, 0.781], [7.647, 0.836, 10.591], [3.154, 8.54, 9.94], [0.955, 8.053, 4.513], [9.597, 8.207, 2.075], [8.112, 5.64, 9.897]], "Na": [[1.961, 8.585, 1.896], [3.081, 0.668, 1.648], [3.429, 3.397, 4.293], [10.183, 0.314, 9.032], [4.404, 8.641, 6.968], [9.003, 4.984, 6.717], [0.892, 5.528, 3.004], [7.725, 9.181, 5.269], [0.001, 4.572, 9.047], [3.741, 0.447, 7.958], [5.987, 7.716, 3.004], [3.533, 5.62, 7.637], [8.537, 8.337, 7.995], [8.963, 6.848, 4.364], [4.795, 5.306, 1.018], [10.336, 0.008, 2.076]], "O": [[4.958, 2.003, 1.855], [8.458, 0.189, 6.301], [9.165, 1.384, 0.472], [4.666, 0.777, 9.984], [6.213, 4.684, 5.657], [3.876, 6.835, 10.156], [7.706, 4.5, 8.611], [8.346, 2.837, 5.47], [6.733, 2.346, 10.458], [1.502, 7.623, 10.42], [1.679, 6.975, 7.283], [7.857, 7.068, 6.225], [0.321, 3.375, 0.231], [10.085, 1.632, 4.214], [2.823, 5.256, 5.443], [1.129, 9.347, 5.807], [7.734, 1.103, 2.941], [4.834, 3.595, 9.474], [1.616, 3.085, 2.793], [5.974, 10.303, 6.645], [7.344, 5.86, 3.03], [2.543, 2.384, 7.988], [8.075, 8.872, 2.805], [3.038, 2.686, 0.199], [9.994, 8.942, 0.55], [9.767, 6.48, 2.095], [1.62, 0.267, 3.362], [5.462, 1.843, 4.949], [7.813, 0.09, 9.037], [8.52, 4.512, 0.403], [0.539, 4.246, 6.754], [10.792, 8.732, 3.24], [3.62, 9.456, 0.605], [6.562, 2.209, 7.479], [2.293, 5.269, 1.211], [5.216, 8.858, 9.445], [9.535, 6.606, 9.539], [6.83, 3.313, 3.472], [1.736, 1.761, 5.413], [0.216, 6.529, 5.013], [4.579, 5.317, 3.288], [5.761, 10.476, 3.558], [2.668, 9.278, 8.427], [5.137, 7.178, 5.142], [10.669, 8.94, 8.512], [6.663, 10.452, 0.787], [6.703, 6.475, 10.502], [10.56, 1.714, 7.28], [9.353, 3.63, 2.531], [3.594, 10.452, 5.583], [2.524, 7.565, 3.844], [5.474, 6.606, 7.83], [2.206, 4.822, 9.281]]}}, "run_times": ["melt and quench on the learned potential PET-MAD-S 1.6 (with VASP's single points, to correct its pressure), 6 runs (99 to 103 atoms): 2,953 to 6,642 s each on 4 vCPUs (AMD EPYC, Intel Xeon).", "r²SCAN+rVV10 relaxation in VASP, 6 runs (99 to 103 atoms): 349 to 811 s each on 16 vCPUs (AMD EPYC, Intel Xeon).", "r²SCAN response to a field in VASP, 4 runs (99 atoms): 494 to 1,934 s each on 16 vCPUs (AMD EPYC, Intel Xeon).", "r²SCAN+rVV10 force constants in VASP, 4 runs (99 atoms): 808 to 1,198 s each on 16 vCPUs (AMD EPYC, Intel Xeon).", "r²SCAN+rVV10 elastic constants in VASP, 6 runs (99 to 103 atoms): 1,316 to 1,659 s each on 16 vCPUs (AMD EPYC, Intel Xeon).", "HSE06 levels in VASP, 4 runs (99 atoms): 97 to 137 s each on 16 vCPUs (AMD EPYC, Intel Xeon).", "r²SCAN optical spectrum in VASP, 4 runs (99 atoms): 401 to 613 s each on 16 vCPUs (AMD EPYC, Intel Xeon)."]}